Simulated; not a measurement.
{"material": "amorphous Si₆₀Sr₂₆Al₁₄ oxynitride with 51% N", "family": "silicate glasses and oxynitrides", "design": {"base": "Si", "second": "Al", "second_percent": 14, "third": "Sr", "third_percent": 26, "fourth": null, "fourth_percent": 0, "nitrogen": 51}, "nominal_atomic_percent": {"Al": 6.01, "N": 29.12, "O": 27.98, "Si": 25.74, "Sr": 11.16}, "method": "The learned potential PET-MAD-S 1.6 cooled 6 melts of about 101 atoms (starting temperature 3700 to 4000 K) at 81 to 88 K/ps, with its pressure corrected to DFT's, to 45% of their starting temperature, and then to 300 K in a few ps. r²SCAN+rVV10 then relaxed each glass's atoms and volume at 0 K. Springs kept the hot anions from pairing. So fast a quench leaves more disorder than a real glass has, and the composition may really crystallise or unmix. VASP then calculated the cells in r²SCAN+rVV10 at one k-point, without spin. A cell counts as relaxed if no force is over 0.15 eV/Å. A learned potential proposes how the ions follow a strain or a field, and directions in which it slides are pinned. That can leave one cell's modulus a fifth too high. The moduli are Voigt's averages, an upper bound. Neighbours are counted within 1.32 times the cation's usual distance to its three nearest anions, and their means are over the cations. The mean bond length averages each kind of bond's median. The formation energy is from the elements' crystals and molecules, whose runs had their own cutoff and k-meshes, with no correction. The electrons' responses are plain r²SCAN's. The spectrum is of independent electrons on a finer mesh, with the empty bands raised by HSE06's shift. Tauc's line is fitted where α is 30,000 to 200,000 per cm, and no gap is given where it ends well below the cells' lowest transitions. The index is at 633 nm, from ε∞ in a finite field, with that spectrum's dispersion.", "check_against_measurements": {"summary": "Against measurements on dense films and bulk glasses of oxides and oxynitrides, this method's mean error, and its root-mean-square error in a change, were: density 1% low and 5% (45 cases); Young's modulus 18% low and 21% (29 cases); index 1% high and 3% (34 cases); dielectric constant κ 3% low and 37% (76 cases); Tauc gap 13% low and 23% (31 cases, and 1 with no value). Over amorphous materials of all sorts, they were 1% high and 2% for 50 bond lengths, and 1% high and 13% for 53 coordination numbers. No formation energy or thermal conductivity was compared.", "properties": {"density": {"bar": "met", "least_change_taken_as_resolved": "12%"}, "Young's modulus": {"bar": "missed, with an error in a change of 21% (23% among films), against a bar of 11% and 64% for predicting no change", "least_change_taken_as_resolved": "26%"}, "refractive index": {"bar": "missed, with an error in a change of 4.1% among films, against a bar of 3.5% and 19% for predicting no change", "least_change_taken_as_resolved": "7%"}, "dielectric constant κ": {"bar": "missed, with an error in a change of 37% (45% among films), against a bar of 15% and 90% for predicting no change", "least_change_taken_as_resolved": "57%"}, "Tauc gap": {"bar": "missed, with an error in a change of 23%, against a bar of 9% and 39% for predicting no change", "least_change_taken_as_resolved": "26%"}, "mean bond length": {"bar": "missed, with an error in a change of 2.7% among films, against a bar of 2% and 22% for predicting no change", "least_change_taken_as_resolved": "4%"}, "mean coordination number": {"bar": "missed, with an error in a change of 13% (15% among films), against a bar of 10% and 69% for predicting no change", "least_change_taken_as_resolved": "17%"}}}, "density_g_per_cm3": {"mean": 3.382, "standard_error": 0.024, "cells": 6}, "youngs_modulus_gpa": {"mean": 115.728, "standard_error": 6.314, "cells": 6}, "refractive_index": {"mean": 1.827, "standard_error": 0.007, "cells": 4}, "static_dielectric_constant": {"mean": 10.179, "standard_error": 0.212, "cells": 4}, "tauc_gap_ev": {"mean": 4.651, "standard_error": 0.129, "cells": 4}, "mean_coordination": {"mean": 4.762, "standard_error": 0.047, "cells": 6}, "mean_bond_length_angstrom": {"mean": 2.094, "standard_error": 0.014, "cells": 6}, "formation_energy_ev_per_atom": {"mean": -2.126, "standard_error": 0.007, "cells": 6}, "reuss_lower_bound_on_youngs_modulus_gpa": 107.285, "neighbours": {"Al": {"N": {"number": 2.361, "median_distance_angstrom": 1.883}, "O": {"number": 1.694, "median_distance_angstrom": 1.788}}, "N": {"Al": {"number": 0.483, "median_distance_angstrom": 1.883}, "Si": {"number": 2.119, "median_distance_angstrom": 1.722}, "Sr": {"number": 1.205, "median_distance_angstrom": 2.758}}, "O": {"Al": {"number": 0.359, "median_distance_angstrom": 1.788}, "Si": {"number": 1.459, "median_distance_angstrom": 1.661}, "Sr": {"number": 1.524, "median_distance_angstrom": 2.64}}, "Si": {"N": {"number": 2.391, "median_distance_angstrom": 1.722}, "O": {"number": 1.59, "median_distance_angstrom": 1.661}}, "Sr": {"N": {"number": 3.118, "median_distance_angstrom": 2.758}, "O": {"number": 3.809, "median_distance_angstrom": 2.64}}}, "spectrum": {"note": "Near and below the gap it includes the defect states that so fast a quench leaves.", "photon_energy_ev": [3.7, 4.2, 4.7, 5.2, 5.7, 6.2, 6.7, 7.2, 7.7], "epsilon_2": [0.003, 0.025, 0.084, 0.2, 0.386, 0.674, 1.195, 1.644, 2.254]}, "notes_on_the_results": {"remarks": ["HSE06's highest filled and lowest empty levels at Γ, which may be a defect's, lie 4.00, 3.28, 4.20, 3.91 eV apart in the cells. It puts the six levels on each side of the gap 0.92 eV further apart, on average, than r²SCAN does.", "Tauc's line is fitted to the cells' mean r²SCAN spectrum of independent electrons, raised by that much, where α is 30,000 to 200,000 cm⁻¹. α first reaches 10,000 cm⁻¹ at 4.70 eV and 100,000 cm⁻¹ at 6.25 eV.", "The cells' own indices are 1.846, 1.826, 1.821, 1.815, and those cells' mean density is 3.387 g/cm³."]}, "run_times": ["melt and quench on the learned potential PET-MAD-S 1.6 (with VASP's single points, to correct its pressure), 6 runs (98 to 103 atoms): 5,644 to 8,745 s each on 4 vCPUs (AMD EPYC).", "r²SCAN+rVV10 relaxation in VASP, 6 runs (98 to 103 atoms): 237 to 778 s each on 16 vCPUs (AMD EPYC, Intel Xeon).", "r²SCAN response to a field in VASP, 4 runs (98 to 103 atoms): 932 to 2,031 s each on 16 vCPUs (AMD EPYC, Intel Xeon).", "r²SCAN+rVV10 force constants in VASP, 4 runs (98 to 103 atoms): 498 to 641 s each on 16 vCPUs (AMD EPYC).", "r²SCAN+rVV10 elastic constants in VASP, 6 runs (98 to 103 atoms): 645 to 1,466 s each on 16 vCPUs (AMD EPYC, Intel Xeon).", "HSE06 levels in VASP, 4 runs (98 to 103 atoms): 167 to 198 s each on 16 vCPUs (AMD EPYC).", "r²SCAN optical spectrum in VASP, 4 runs (98 to 103 atoms): 361 to 850 s each on 16 vCPUs (AMD EPYC, Intel Xeon)."]}